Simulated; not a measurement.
{"material": "amorphous SiO₂/largely crystalline HfO₂ with an oxide layer of 50% C and 50% Dy", "family": "dipole layers between amorphous silica and largely crystalline hafnia", "design": {"dopant": "Dy", "codopant": "C", "share": 50}, "added_cations_1e14_per_cm2": {"C": 3.63, "Dy": 3.63}, "method": "Learned potentials made this structure. NEP89 quenched the two films, and PET-MAD relaxed them, and then, with every mass set to 25 u, melted the middle of the stack at 5000 K, held it at 3200 K for 4.5 ps, cooled it to 1400 K in 9 ps and then to 100 K, and relaxed it. r²SCAN in our DFT code at 500 eV (PAW, Γ point, dipole correction) then relaxed it for up to 12 steps, towards 0.12 eV/Å. Atoms tagged 0 stayed where the potentials put them, and those tagged 2 moved as one body. The undoped stacks' and crystalline oxides' values were calculated beforehand in our DFT code, with the same PAW files. A threshold shift is the vacuum step of a blank, which is the same stack with a layer of HfO₂, less this stack's. The learned potential is poor for open 4f shells, so it melted Y in place of Dy, and only the DFT relaxation tells the two apart. There Dy is trivalent, with its 4f electrons held in the core, so their levels are left out of the gap. In trials with C alone, no chain of bonds joined the silica to the hafnia in 12 of 16 cells. The shift of such a cell is that of two separate faces with the oxide between them, and not of a bonded gate stack. About half of the carbon was free CO₂.", "check_against_measurements": "This method missed its check: for six elements, differences between mean shifts were 0.32 V off, where 0.25 was allowed and predicting no change gives 0.44. That supports a large change's direction, and not its size. The other quantities are unchecked. No measured shift was compared for C. Measured with Dy alone, in other stacks: about −0.25 V from a 1 nm cap, of which an unknown share reached the interface (Van Elshocht et al., Journal of Vacuum Science and Technology B 27, 209, 2009).", "limits": "There is no silicon channel, gate metal or fixed charge, and the layer was put at the interface by hand. The potentials have no explicit long-range electrostatics. PET-MAD's energies favour large dipoles more than r²SCAN's do, so it probably exaggerates differences between layers. The slab's free faces can set its gap. The melt's height is fixed by an assumed volume for each oxide, which the added thickness mostly repeats.", "note": "This is one small glass. Its step scatters from glass to glass by 0.6 to 1.2 V, depending on the layer, so only the mean of many is a prediction. A state's shares are as our DFT code divides it among the atoms, and another division would give other shares.", "caution": "Some of these results are doubtful; see the notes after them.", "zero_of_the_shifts": "The blank only adds HfO₂ to HfO₂, which should shift nothing, yet its vacuum step lies 0.26 ± 0.05 V from that of the stack with no layer, for an unknown cause. So the zero of these shifts is unsure by about that much, and those from the blank were mostly more negative than the measured ones.", "threshold_shift_of_all_cells_V": {"mean": -0.302, "standard_error": 0.087, "cells": 124, "mean_from_the_stack_with_no_layer": -0.033}, "r2SCAN": {"vacuum_step_hafnia_less_silica_eV": -0.072, "slab_gap_eV": 4.046, "highest_filled_state_shares": {"O": 0.95, "Si": 0.0, "Hf": 0.05, "Dy": 0.0, "C": 0.0}, "lowest_empty_state_shares": {"O": 0.66, "Si": 0.26, "Hf": 0.02, "Dy": 0.04, "C": 0.01}, "threshold_shift_V": -2.313, "largest_force_left_eV_per_angstrom": 0.85, "dopants": {"C": {"effective_coordination_number": 2.23, "oxygen_bond_angstrom": 1.189, "share_of_its_oxygens_on_Si": 0.0, "share_of_its_oxygens_on_Hf": 0.22}, "Dy": {"effective_coordination_number": 5.07, "oxygen_bond_angstrom": 2.231, "share_of_its_oxygens_on_Si": 0.12, "share_of_its_oxygens_on_Hf": 0.76}}, "Si_O_Si_bridges": 46, "oxygens_on_one_Si": 4, "O_O_bonds": 0}, "structure_from_the_learned_potentials": {"cell_angstrom": [10.5, 10.5, 30.0], "elements": "O Si Si Si O O O Si O O O Si Si O Si O Si Si Si O Si O O Si O O O Si Si O O O O O Si O O Si O O Si O O O O Si O O Si O O O O Si O Si O O O Si Si O O Si O O O O O O O O Hf O O Hf O O O O Hf O O Hf Hf O Hf O O O Hf O Hf O O O O O Hf O Hf O O O Hf O O Hf O O Hf Hf O O Hf O O O O Hf Hf O O O O Hf O Hf O O Hf O O O Hf O O O Hf O Hf O O Hf Dy O O O C C O C O O Dy Dy O O O C O O O Dy O O", "tags": "1110001111100100011011100101100111000101100000110010101100000111001000012121221112122112221111122121211122121111212222112211112222121122222211211111111111111111111111", "positions_angstrom": [[1.934, 2.908, 13.82], [2.619, 3.267, 12.341], [6.469, 7.208, 9.286], [1.159, 3.825, 6.108], [6.919, 7.622, 6.124], [6.469, 1.469, 6.345], [10.115, 4.177, 10.074], [0.069, 2.761, 10.738], [1.227, 0.404, 13.474], [9.117, 10.302, 13.12], [4.226, 9.503, 11.614], [8.874, 3.632, 6.434], [10.361, 4.846, 8.609], [6.722, 8.986, 12.513], [3.841, 4.795, 5.912], [1.033, 4.197, 7.695], [7.846, 0.888, 7.023], [6.997, 1.297, 9.966], [4.718, 9.741, 10.043], [4.77, 3.497, 5.513], [6.096, 4.304, 10.5], [10.002, 1.617, 9.703], [4.749, 8.694, 14.198], [8.081, 8.376, 7.008], [1.217, 0.791, 8.345], [10.087, 2.109, 12.167], [1.856, 8.238, 7.526], [5.126, 8.529, 12.621], [0.252, 0.131, 9.48], [8.982, 2.022, 6.727], [10.392, 9.069, 8.978], [6.963, 2.941, 10.197], [5.577, 8.349, 9.997], [5.892, 4.416, 12.145], [2.26, 1.358, 7.242], [3.602, 4.779, 7.511], [3.718, 9.927, 8.736], [10.443, 0.525, 12.462], [2.317, 4.683, 5.32], [7.614, 0.718, 11.346], [7.499, 10.412, 12.757], [7.567, 8.204, 8.567], [1.594, 2.268, 6.094], [10.159, 4.002, 5.482], [4.715, 6.122, 5.59], [6.066, 3.047, 6.396], [3.32, 4.725, 12.422], [5.511, 0.65, 9.923], [0.318, 7.854, 8.001], [0.245, 6.421, 8.775], [0.509, 10.327, 11.079], [8.157, 9.908, 6.467], [5.658, 1.673, 16.383], [4.162, 3.597, 8.454], [1.66, 3.096, 11.035], [4.752, 5.416, 12.838], [7.372, 3.883, 5.872], [3.384, 2.216, 8.055], [7.768, 0.681, 8.608], [3.17, 9.232, 7.359], [5.41, 7.195, 6.6], [4.53, 4.079, 9.967], [6.755, 5.793, 10.116], [2.54, 1.352, 13.738], [5.585, 6.609, 8.115], [2.811, 0.039, 6.466], [3.513, 1.858, 12.446], [9.612, 7.793, 6.881], [8.996, 4.578, 7.756], [4.389, 8.449, 6.668], [5.712, 3.369, 7.968], [4.87, 6.937, 12.287], [4.242, 0.08, 24.252], [1.807, 0.106, 19.146], [5.715, 0.081, 22.867], [3.303, 0.155, 20.484], [2.95, 8.837, 24.624], [8.235, 7.079, 22.672], [9.2, 9.331, 16.327], [1.827, 9.319, 16.544], [0.483, 1.752, 19.491], [8.238, 3.58, 22.674], [8.607, 1.068, 16.429], [4.242, 3.58, 24.254], [6.827, 5.333, 23.158], [7.837, 3.773, 15.293], [0.61, 5.552, 19.072], [5.71, 7.081, 22.864], [0.143, 1.83, 24.675], [0.143, 8.831, 24.677], [5.243, 10.449, 15.453], [9.649, 1.787, 20.986], [8.403, 3.438, 20.515], [7.086, 1.813, 20.891], [1.836, 5.424, 20.993], [2.989, 0.081, 22.666], [5.39, 8.829, 24.68], [4.597, 7.089, 18.861], [9.494, 3.58, 24.255], [9.542, 5.188, 20.352], [1.576, 5.335, 23.153], [1.857, 1.846, 21.065], [7.125, 7.053, 19.011], [1.544, 3.574, 19.164], [1.58, 1.832, 23.151], [0.458, 7.083, 22.862], [3.471, 0.697, 14.864], [6.83, 1.83, 23.16], [4.271, 2.028, 20.348], [7.126, 10.423, 18.925], [5.763, 8.854, 19.185], [8.493, 7.093, 20.528], [5.714, 3.581, 22.867], [7.103, 5.342, 21.035], [1.579, 8.833, 23.15], [0.464, 0.082, 22.861], [0.141, 5.332, 24.677], [5.388, 5.332, 24.68], [9.873, 7.301, 19.033], [3.035, 3.634, 20.541], [9.492, 7.081, 24.254], [8.24, 0.074, 22.674], [4.381, 8.84, 20.732], [7.062, 8.807, 20.945], [7.054, 3.82, 18.893], [8.387, 0.048, 20.529], [2.987, 3.583, 22.67], [9.497, 0.078, 24.253], [8.201, 5.333, 24.628], [8.203, 1.833, 24.629], [0.535, 8.884, 19.544], [2.947, 5.336, 24.624], [4.529, 10.457, 18.842], [9.852, 0.019, 19.048], [6.828, 8.831, 23.157], [2.983, 7.09, 22.668], [0.462, 3.583, 22.862], [2.951, 1.833, 24.623], [4.239, 7.082, 24.252], [5.391, 1.83, 24.68], [3.232, 7.106, 20.519], [1.867, 8.818, 21.056], [8.201, 8.83, 24.63], [5.887, 5.474, 19.398], [5.832, 1.727, 18.798], [1.089, 1.016, 16.561], [1.872, 7.217, 19.015], [2.326, 6.99, 14.93], [1.193, 6.757, 14.772], [8.905, 10.448, 16.404], [5.5, 5.239, 17.101], [4.287, 4.787, 17.441], [0.082, 6.554, 14.573], [4.352, 5.286, 20.701], [8.643, 4.134, 17.197], [6.119, 3.108, 14.7], [3.289, 5.256, 16.869], [9.43, 2.861, 18.753], [9.602, 8.851, 20.97], [1.485, 10.426, 16.564], [5.029, 5.323, 14.42], [5.442, 8.928, 16.741], [10.414, 5.189, 17.312], [4.552, 7.042, 15.959], [4.295, 3.971, 18.446], [6.616, 0.646, 13.956]]}, "structure_after_r2SCAN": {"cell_angstrom": [10.5, 10.5, 30.0], "elements": "O Si Si Si O O O Si O O O Si Si O Si O Si Si Si O Si O O Si O O O Si Si O O O O O Si O O Si O O Si O O O O Si O O Si O O O O Si O Si O O O Si Si O O Si O O O O O O O O Hf O O Hf O O O O Hf O O Hf Hf O Hf O O O Hf O Hf O O O O O Hf O Hf O O O Hf O O Hf O O Hf Hf O O Hf O O O O Hf Hf O O O O Hf O Hf O O Hf O O O Hf O O O Hf O Hf O O Hf Dy O O O C C O C O O Dy Dy O O O C O O O Dy O O", "tags": "1110001111100100011011100101100111000101100000110010101100000111001000012121221112122112221111122121211122121111212222112211112222121122222211211111111111111111111111", "positions_angstrom": [[2.015, 2.978, 13.713], [2.656, 3.358, 12.23], [6.456, 7.233, 9.285], [1.159, 3.825, 6.108], [6.919, 7.622, 6.124], [6.469, 1.469, 6.345], [10.098, 4.164, 10.061], [0.092, 2.753, 10.712], [1.405, 0.466, 13.394], [9.264, 10.23, 12.97], [4.266, 9.625, 11.582], [8.874, 3.632, 6.434], [10.361, 4.846, 8.609], [6.776, 8.96, 12.392], [3.841, 4.795, 5.912], [1.033, 4.197, 7.695], [7.846, 0.888, 7.023], [7.016, 1.316, 9.959], [4.735, 9.798, 10.02], [4.77, 3.497, 5.513], [6.106, 4.33, 10.476], [10.0, 1.596, 9.7], [4.757, 8.85, 14.14], [8.081, 8.376, 7.008], [1.217, 0.791, 8.345], [10.171, 2.096, 12.15], [1.856, 8.238, 7.526], [5.151, 8.641, 12.593], [0.276, 0.124, 9.476], [8.982, 2.022, 6.727], [10.392, 9.069, 8.978], [6.979, 2.964, 10.213], [5.568, 8.404, 9.932], [5.849, 4.51, 12.094], [2.26, 1.358, 7.242], [3.602, 4.779, 7.511], [3.718, 9.927, 8.736], [10.588, 0.517, 12.419], [2.317, 4.683, 5.32], [7.685, 0.693, 11.277], [7.624, 10.348, 12.672], [7.567, 8.204, 8.567], [1.594, 2.268, 6.094], [10.159, 4.002, 5.482], [4.715, 6.122, 5.59], [6.066, 3.047, 6.396], [3.277, 4.854, 12.277], [5.52, 0.709, 9.873], [0.318, 7.854, 8.001], [0.245, 6.421, 8.775], [0.669, 10.347, 11.032], [8.157, 9.908, 6.467], [6.136, 2.008, 15.948], [4.162, 3.597, 8.454], [1.682, 3.128, 10.939], [4.689, 5.575, 12.692], [7.372, 3.883, 5.872], [3.384, 2.216, 8.055], [7.768, 0.681, 8.608], [3.17, 9.232, 7.359], [5.41, 7.195, 6.6], [4.537, 4.091, 9.951], [6.767, 5.817, 10.094], [2.719, 1.452, 13.631], [5.585, 6.609, 8.115], [2.811, 0.039, 6.466], [3.609, 1.996, 12.303], [9.612, 7.793, 6.881], [8.996, 4.578, 7.756], [4.389, 8.449, 6.668], [5.712, 3.369, 7.968], [4.814, 7.083, 12.143], [5.073, 0.224, 23.446], [2.596, 0.247, 18.348], [6.545, 0.225, 22.061], [4.085, 0.276, 19.678], [3.78, 8.981, 23.818], [9.065, 7.223, 21.867], [9.229, 9.699, 15.803], [1.678, 9.563, 16.079], [1.26, 1.874, 18.721], [9.068, 3.724, 21.868], [9.061, 1.511, 15.771], [5.073, 3.724, 23.449], [7.657, 5.477, 22.353], [8.191, 4.146, 14.618], [1.436, 5.678, 18.193], [6.54, 7.225, 22.059], [0.974, 1.974, 23.869], [0.973, 8.975, 23.872], [5.503, 10.67, 15.464], [10.466, 1.932, 20.228], [9.246, 3.602, 19.722], [7.914, 1.995, 20.11], [2.674, 5.59, 20.142], [3.819, 0.225, 21.86], [6.221, 8.973, 23.874], [5.375, 7.191, 18.052], [10.325, 3.724, 23.449], [10.393, 5.334, 19.537], [2.406, 5.478, 22.347], [2.66, 1.955, 20.264], [7.914, 7.222, 18.234], [2.252, 3.684, 18.444], [2.41, 1.976, 22.346], [1.289, 7.227, 22.056], [3.703, 0.878, 14.744], [7.66, 1.974, 22.354], [5.08, 2.056, 19.723], [7.865, 10.622, 18.179], [6.604, 9.004, 18.326], [9.334, 7.24, 19.73], [6.545, 3.725, 22.062], [7.942, 5.485, 20.226], [2.409, 8.977, 22.345], [1.294, 0.226, 22.056], [0.971, 5.476, 23.872], [6.218, 5.476, 23.875], [10.697, 7.424, 18.213], [3.808, 3.726, 19.767], [10.323, 7.225, 23.449], [9.071, 0.218, 21.868], [5.197, 9.022, 19.82], [7.907, 8.949, 20.146], [7.87, 4.0, 18.047], [9.187, 0.194, 19.758], [3.817, 3.727, 21.865], [10.328, 0.222, 23.448], [9.031, 5.477, 23.822], [9.034, 1.977, 23.824], [1.333, 9.021, 18.716], [3.777, 5.48, 23.818], [5.251, 10.654, 17.795], [10.604, 0.146, 18.266], [7.658, 8.975, 22.352], [3.813, 7.234, 21.863], [1.292, 3.727, 22.056], [3.781, 1.977, 23.818], [5.07, 7.226, 23.447], [6.221, 1.974, 23.875], [4.024, 7.233, 19.709], [2.688, 8.93, 20.231], [9.031, 8.974, 23.825], [6.737, 5.628, 18.607], [6.607, 1.967, 18.175], [1.383, 1.366, 16.134], [2.722, 7.4, 18.118], [2.501, 7.081, 14.884], [1.402, 6.956, 14.52], [9.136, 10.848, 15.827], [5.911, 5.131, 16.487], [4.765, 4.692, 16.995], [0.35, 6.893, 14.075], [5.176, 5.4, 19.856], [9.473, 4.057, 16.29], [6.325, 3.598, 14.452], [3.706, 5.277, 16.722], [10.189, 2.949, 17.992], [10.437, 8.98, 20.164], [1.564, 10.717, 16.121], [5.014, 5.54, 14.246], [6.236, 8.914, 16.232], [11.156, 5.283, 16.472], [4.803, 7.209, 15.839], [4.906, 3.735, 17.844], [6.819, 0.569, 13.868]]}, "notes_on_the_results": {"known_limit": "Where our DFT code holds a lanthanide's 4f shell in the core, it uses pslibrary's PAW files with an added f projector. That projector was set by agreement with VASP, so a repeat in VASP isn't wholly independent. "}, "run_times": ["melt and quench of 2 cells with the learned potential PET-MAD, 64 runs (166 atoms): 3,417 to 6,874 s each on 4 vCPUs (AMD EPYC, Intel Xeon).", "r²SCAN relaxation in our DFT code, 124 runs (166 atoms): 164 to 922 s each on 16 vCPUs (AMD EPYC, Intel Xeon).", "HSE06 single point in our DFT code, 4 runs (166 atoms): 474 to 797 s each on 16 vCPUs (AMD EPYC, Intel Xeon)."]}